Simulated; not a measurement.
{"formula": "Rb4Ag3NpBr12", "space_group": "Im-3m", "property": "Mössbauer parameters", "of": {"nucleus": "237Np"}, "method": {"name": "r²SCAN", "program": "dft", "known_error": "In our tests its isomer shifts missed 6 measured ones by 6 mm/s on average, of a range of 92."}, "notes": ["The parameters are for atoms at rest. They are calculated with harder PAW data than usual. Velocities are for the γ ray of 59.54 keV. They are calculated without the U, on the structure and in the magnetic order that r²SCAN+U gave. The coupling is eQVzz, for the ground level's tabulated quadrupole moment Q of +3886 mb (Stone, IAEA, INDC(NDS)-0833, 2021).", "The isomer shift is against NpAl₂, from the density at the nucleus by a straight line that is fitted to the measured shifts of 6 sites. So few sites, of which only one is in a metal, make the known error itself unsure. The one of Np(VI) was missed by 16 mm/s when it was left out of the fit. We haven't compared this nucleus's calculated couplings with measured ones.", "Spin–orbit coupling is left out, which can move the gradients at and beside Np. In our tests it moved some heavy elements' by next to nothing, and Bi's in Bi₂Se₃ by over half.", "The gradients are those of the magnetic state, whose order, uneven filling of the orbitals or slight distortion can give a site a gradient or an asymmetry that the structure's symmetry forbids.", "The remaining notes are on the crystal's structure and ground state.", "The ground state's moments on neptunium are the spins alone, without the orbital moments that spin–orbit coupling brings. The real moments on neptunium, and their order, may be quite different, or they may vanish.", "r²SCAN+U can choose the wrong magnetic order, or give one to a crystal that really has none."], "caution": "The crystal's structure or ground state is in some doubt; see the notes after the results.", "structure": {"cell": {"a": 11.087}, "sites": [["Rb", "8c", 0.25, 0.25, 0.25], ["Ag", "6b", 0, 0.5, 0.5], ["Np", "2a", 0, 0, 0], ["Br", "12d", 0.25, 0, 0.5], ["Br", "12e", 0.2466, 0, 0]], "relaxed_in": "r²SCAN+U (U = 1 eV on Np)", "starting_structure": "a calculated one from the Alexandria database"}, "values": {"sites": {"Np": {"isomer_shift_mm_per_s": 0, "quadrupole_coupling_mm_per_s": null}}}, "ground_state": {"method": "r²SCAN+U", "program": "dft", "energy_above_hull_meV_per_atom": 33, "magnetic_order": "antiferromagnetic", "kind_of_order_is_decided_in_this_method": false}, "notes_on_the_results": {"notes": ["At Np the calculation gives a quadrupole coupling eQVzz of −0.09 mm/s, from Vzz = −0.047 along ⟨100⟩ (towards a neighbouring Br) and η = 0.08 (a coarser mesh of k-points changes it by 0.05 mm/s), with Vzz in 10²¹ V/m².", "No quadrupole coupling is given as a value, since the f shell may be partly filled, and this calculation can't be relied on for which of its orbitals are filled.", "No hyperfine field is given, since at Np it usually comes mostly from the 5f electrons' orbital moment, which needs spin–orbit coupling.", "The structure's symmetry would allow no gradient at Np, but the magnetic order, or a distortion too slight to be shown, breaks that symmetry.", "The remaining notes are on the crystal's structure and ground state.", "The magnetic order is undecided, since the lowest states are too close to rank with confidence. The spins lie 9.6 Å or more apart and hardly couple, so they would be paramagnetic at all but the lowest temperatures.", "The electrons with a U may settle in several states, and this is the lowest that a search found in this cell.", "The crystal comes out as a metal with its U, which suits insulators: a U favours moments, and an order of charges or orbitals that would open a gap can be missed."]}, "run_times": {"this_property": ["r²SCAN single point, 2 runs (40 atoms, spin-polarised): 85 s (8 k-points) and 7.1 min (96 k-points) on 16 vCPUs (Intel Xeon).", "r²SCAN single point with electric field gradients, 2 runs (40 atoms, spin-polarised, 800 eV cutoff): 8.5 min (48 k-points) and 23 min (96 k-points) on 32 vCPUs (Intel Xeon).", "Together these used 19 vCPU-hours."]}}